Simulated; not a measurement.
{"formula": "ScMoFe4", "space_group": "F-43m", "property": "relaxed structure and formation energy", "method": {"name": "r²SCAN", "program": "dft", "known_error": "On magnetic metals in our tests, it missed measured formation enthalpies by 0.08 eV per atom and volumes by 2% on average. Its competing phases and elements may have used any of our builds. Put on one zero, their energies agreed within 0.13 meV per atom in nine of ten, but about one magnetic run in fifty ended in another state."}, "notes": ["A learned potential took the relaxation's first steps, and DFT finished it. No distortion of lower symmetry was looked for, except any that an order of spins or orbitals brings, so the crystal may be unstable against one.", "The hull is built from a list of measured and predicted phases of these elements, in the same method. Most of those were relaxed by a learned potential and then loosely by DFT, which in a few left the potential's cell as it was.", "In our tests the cohesive energies of 22 transition metals missed by 0.4 eV per atom on average, and a compound carries its elements' errors in proportion.", "The states at the Fermi level are averaged over about 0.1 eV.", "The formation energy is relative to hcp Sc (ferromagnetic in r²SCAN, unlike the real metal; the moments lower that metal by about 40 meV per Sc atom), bcc Mo and ferromagnetic bcc Fe.", "Our list of phases has no other structure of this formula, so none was compared.", "r²SCAN puts the magnetic metals Cr, Fe and Co too low in energy beside many of their compounds, so one that has been made can seem unstable, most of all where that element is among its competing phases. In our tests, the formation energies of CoSb, Co₂P, Zr₂Co, HfCo₂, FeGe, FeSi and Cr₃Si lay about 0.1 to 0.2 eV per atom above measured ones, but those of Pt's alloys with Cr or Fe (CrPt₃, FePt, FePt₃ and Fe₃Pt) lay about as far below.", "r²SCAN can give a metal moments that are too large, or that the real one lacks, and can choose the wrong order."], "values": {"formation_energy_eV_per_atom": 0.064, "energy_above_hull_meV_per_atom": 149, "cohesive_energy_eV_per_atom": 4.66, "band_gap_eV": 0.0, "states_at_fermi_level_per_eV_per_atom": 1.1, "unenhanced_sommerfeld_coefficient_mJ_per_K2_per_mol_of_atoms": 2.59, "density_g_per_cm3": 7.36, "volume_Å3_per_atom": 13.7, "magnetic_order": "ferrimagnetic", "kind_of_order_is_decided_in_this_method": true, "net_moment_μB_per_formula_unit": 8.27, "dimensions_of_bonding": 3, "is_polar": false, "nearest_neighbours_Å": {"Fe–Fe": 2.44, "Mo–Fe": 2.86, "Sc–Fe": 2.86}, "neighbours": {"Sc": "12 Fe at 2.86 Å and 4 Mo at 2.99 Å", "Mo": "12 Fe at 2.86 Å and 4 Sc at 2.99 Å", "Fe": "6 Fe at 2.44 Å, 3 Mo at 2.86 Å and 3 Sc at 2.86 Å [icosahedron]"}, "lowest_mixture_of_other_formulas": [{"formula": "Sc6Fe23", "space_group": "Fm-3m", "share_of_atoms": 0.806, "formation_energy_eV_per_atom": -0.105, "structure_is_by_analogy": true}, {"formula": "Mo", "share_of_atoms": 0.167}, {"formula": "Fe", "share_of_atoms": 0.028}], "energy_above_that_mixture_meV_per_atom": 149}, "structure": {"cell": {"a": 6.902}, "sites": [["Sc", "4a", 0, 0, 0], ["Mo", "4c", 0.25, 0.25, 0.25], ["Fe", "16e", 0.6248, 0.6248, 0.6248]], "relaxed_in": "r²SCAN", "before_relaxation": {"source": "a calculated one from the Alexandria database", "space_group": "F-43m", "cell": {"a": 6.819}, "sites": [["Sc", "4a", 0, 0, 0], ["Mo", "4c", 0.25, 0.25, 0.25], ["Fe", "16e", 0.6246, 0.6246, 0.6246]]}}, "run_times": {"relaxation_and_ground_state": ["The learned potential PET-OMat, first guess at the structure, which DFT may not use (6 atoms): 8 s on 4 vCPUs (Intel Xeon).", "r²SCAN single point, 2 runs (6 atoms, spin-polarised): 9 s (5×5×5 k-mesh) and 13 s (7×7×7 k-mesh, light settings) on 4 vCPUs (AMD EPYC).", "r²SCAN relaxation (6 atoms, 8×8×8 k-mesh, spin-polarised, 5 steps): 17 s on 4 vCPUs (AMD EPYC).", "r²SCAN relaxation, 2 runs (spin-polarised): 16 s (12 atoms, 256 k-points, 6 steps) and 18 s (6 atoms, 8×8×8 k-mesh, 7 steps) on 16 vCPUs (AMD EPYC).", "r²SCAN single point, 11 runs: from 4 s (6 atoms, 7×7×7 k-mesh, light settings) to 30 s (12 atoms, 216 k-points, spin-polarised, light settings) on 4 vCPUs (AMD EPYC), summing to 2.8 min.", "r²SCAN single point (12 atoms, 500 k-points, spin-polarised): 16 s on 16 vCPUs (AMD EPYC).", "r²SCAN single point with band energies (6 atoms, 10×10×10 k-mesh, bands at 108 k-points, spin-polarised): 17 s on 4 vCPUs (AMD EPYC).", "Together these used 29 vCPU-minutes."]}}